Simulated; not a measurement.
{"formula": "Cu2PdSnSe4", "space_group": "I-42m", "property": "electric field gradients and quadrupole couplings", "method": {"name": "r²SCAN", "program": "dft", "known_error": "In our tests on 74 crystals, 83 quadrupole couplings of various elements lay typically 10% from the measured ones, and within 25% four times in five, though small ones can be far off."}, "notes": ["The gradients are for atoms at rest. Vzz is the tensor's principal value of largest size. A coupling is the size of eQVzz/h, for the isotope's tabulated quadrupole moment Q (Stone, IAEA, INDC(NDS)-0833, 2021).", "Spin–orbit coupling is left out, which can move the gradients at and beside Sn. In our tests it moved some heavy elements' by next to nothing, and Bi's in Bi₂Se₃ by over half."], "caution": "Some of these results are doubtful; see the notes after them.", "structure": {"cell": {"a": 5.686, "c": 11.402}, "sites": [["Cu", "4d", 0, 0.5, 0.25], ["Pd", "2a", 0, 0, 0], ["Sn", "2b", 0, 0, 0.5], ["Se", "8i", 0.2396, 0.2396, 0.137]], "relaxed_in": "r²SCAN", "starting_structure": "a calculated one from the Alexandria database"}, "values": {"sites": {"Cu": {"Vzz_1e21_V_per_m2": -1.39, "asymmetry": 0.0, "Vzz_axis": "along c", "isotope": "63Cu", "quadrupole_coupling_size_MHz": 7.4, "highest_NQR_line_MHz": 3.7}, "Pd": {"Vzz_1e21_V_per_m2": null}, "Sn": {"Vzz_1e21_V_per_m2": -3.0, "asymmetry": 0.0}, "Se": {"Vzz_1e21_V_per_m2": 21.0, "asymmetry": 0.33}}}, "ground_state": {"method": "r²SCAN", "program": "dft", "energy_above_hull_meV_per_atom": 97, "magnetic_order": "none"}, "notes_on_the_results": {"notes": ["In 10²¹ V/m², Vzz comes out as +3.42 (asymmetry 0.00) at Pd. That isn't given as a value, since it's what is left of large parts that cancel, on which our codes have disagreed.", "By Löwdin's projections, Cu's d orbitals hold 9.72 electrons, and dxy + dx²−y² − (dxz + dyz)/2 − dz² is −0.05, with z along the axis of Vzz. These counts move charge from anions to cations, so they compare only between sites with like neighbours, and to about 0.03 electron. A positive imbalance makes Vzz more positive, but uneven p orbitals, which aren't counted, often outweigh it.", "At Sn and Se, a coarser mesh of k-points may change the gradient by up to a quarter, or by 0.04 × 10²¹ V/m² where it is small."]}, "run_times": {"this_property": ["r²SCAN single point with electric field gradients (8 atoms, 2,000 k-points): 24 s on 16 vCPUs (AMD EPYC).", "r²SCAN single point with electric field gradients (8 atoms, 1,024 k-points): 66 s on 4 vCPUs (Intel Xeon).", "r²SCAN single point (8 atoms, 432 k-points): 57 s on 4 vCPUs (Intel Xeon).", "Together these used 15 vCPU-minutes."]}}